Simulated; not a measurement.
{"formula": "Sr2ScInSe5", "space_group": "Cmc2_1", "property": "band gap under pressure", "method": {"name": "r²SCAN+rVV10, from cells of slightly less and more volume with the shape and atoms relaxed, at 0 K", "program": "dft", "known_error": "In our tests of r²SCAN on nine mostly stiff crystals without moments, the gap's dE/d ln V was on average 1.0 eV from the measured one and its dE/dP 7 meV per GPa, though a soft crystal's error per GPa can be many times that."}, "notes": ["The remaining notes are on the crystal's structure and ground state.", "The gap in r²SCAN+rVV10 is typically 20 to 30% too narrow, by our tests."], "caution": "Some of these results are doubtful; see the notes after them.", "structure": {"cell": {"a": 4.092, "b": 18.004, "c": 12.926}, "sites": [["Sr", "4a", 0, 0.1155, 0], ["Sr", "4a", 0, 0.1354, 0.3679], ["Sc", "4a", 0, 0.2143, 0.6592], ["In", "4a", 0, 0.4491, 0.2383], ["Se", "4a", 0, 0.0545, 0.6186], ["Se", "4a", 0, 0.2866, 0.0216], ["Se", "4a", 0, 0.3084, 0.3063], ["Se", "4a", 0, 0.3587, 0.6798], ["Se", "4a", 0, 0.4939, 0.9149]], "relaxed_in": "r²SCAN+rVV10", "starting_structure": "a calculated one from the Alexandria database"}, "values": {"gap_slope_with_pressure_meV_per_GPa": -19.9, "gap_slope_with_log_volume_eV": 0.88, "least_direct_gap_slope_with_log_volume_eV": null, "hydrostatic_bulk_modulus_GPa": 44.5}, "ground_state": {"method": "r²SCAN+rVV10", "program": "dft", "energy_above_hull_meV_per_atom": 18, "band_gap_eV": 1.77, "magnetic_order": "none"}, "notes_on_the_results": {"notes": ["With 2% less and more volume (steps of 0.02 in ln V), and the shape and atoms relaxed, the pressure changes by +0.93 and −0.85 GPa, which is a bulk modulus of 44.5 GPa. Each 1% of volume changes a by 0.25%, b by 0.43% and c by 0.33%.", "The r²SCAN+rVV10 gap changes by −20 meV when squeezed and by +15 meV when stretched, so dE/d ln V is 0.88 eV and dE/dP is −19.9 meV per GPa.", "The least direct gap changes by +6 meV when squeezed and by −28 meV when stretched. Those make no single slope. The squeezed side alone gives a dE/d ln V of −0.28 eV and the stretched side −1.41, and neither counts as a result.", "A slope of under 1 eV in the volume is within the method's error, so even its sign is unsure."]}, "run_times": {"this_property": ["r²SCAN+rVV10 relaxation in a fixed cell, 6 runs (18 atoms, 80 k-points): from 30 s (4 steps) to 60 s (3 steps) on 16 vCPUs, summing to 4.3 min.", "r²SCAN+rVV10 single point with band energies, 3 runs (18 atoms, bands at 54 k-points): from 12 s (20 k-points) to 20 s (24 k-points) on 16 vCPUs (AMD EPYC), summing to 46 s.", "Together these used 82 vCPU-minutes."]}}